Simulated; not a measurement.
{"property": "hyperfine couplings of a paramagnetic defect, as ESR and ENDOR would see them", "host": "monoclinic HfO₂", "formula": "HfO2", "defect": "an interstitial H next to an interstitial O", "symbol": "H_i–O_i", "charge": 0, "spin_S": "1/2", "method": "Every coupling is calculated by DFT, and not measured, in the plane-wave PAW program VASP 6.6.1 (a patched build), with the tensors as in Szász, Hornos, Marsman and Gali (Phys. Rev. B 88, 075202). Each is under its method's name: the screened hybrid HSE06; DD-PBE0, an unscreened hybrid with a share of 1/ε∞ = 0.22 of exact exchange (with ε∞ from r²SCAN in our DFT code); the meta-GGA r²SCAN; or the GGA PBEsol. With less exact exchange a trapped carrier tends to spread further. The cell has 144 sites, on r²SCAN's lattice from our DFT code, with the Γ point alone, a cutoff of 400 eV and the PAW files H, Hf_sv and O. The starting structure and the spin came from an earlier search over sites, shapes and spins, in r²SCAN and HSE06 in our DFT code. HSE06 relaxed it at that spin, aiming at forces under 0.05 eV/Å. Each method was then made self-consistent at that one structure and spin, from HSE06's orbitals. The contact term includes VASP's perturbative term for the core's polarisation at O, which VASP finds with a GGA's potential in every method. It leaves out the frozen core's polarisation at Hf. No quadrupole coupling is given for Hf, as the field gradient there depends too much on the PAW file or on spin–orbit coupling. The calculation is scalar-relativistic, with no spin–orbit coupling, and so has no g shift and no orbital term. It has no vibrations either. Nuclear spins, moments and abundances are from EasySpin's table, after Stone (IAEA INDC(NDS)-0658 and 0650).", "lab_check": "For nuclei other than transition-metal guests' own, the method passed its check against 73 measured couplings of 45 centres: HSE06's median error in a coupling's size was 7%, with 65 within 30%. DD-PBE0's was 7%, r²SCAN's 10% and PBEsol's 19%. HSE06's median error in 16 measured quadrupole couplings' sizes was 8%, and 58 of 71 centres had the point group of their source's model. Signs weren't checked, and many of the measured values were read from abstracts or from others' tables. Another 8 measured centres have no finished calculation.", "known_error": "In tests in HSE06 on a few centres, the largest coupling of the atom with the most spin changed by up to 7% in a cell twice as large (5 centres, in SiC, AlN, Si₃N₄ and HfO₂), by up to 3% with a higher cutoff and finer grids (9 centres), and by under 1% when relaxed further (10). In the first two of those tests, weaker couplings changed by up to 11% and 6%. All of those were at the Γ point. For five more centres in smaller cells of InGaZnO₄, In₂O₃ and ZnO, three of them at a mean-value point, the higher cutoff and finer grids changed none by over 4%. In narrower gaps the spin reaches further, and the errors are larger: for Se⁺ in Si, in PBEsol, 512 sites on a mesh changed the nearest Si's coupling by about 20%, and a weaker one by over a factor of two. Each PAW file was tested on a few small radicals or free ions, against all-electron X2C in PySCF in the same functional, with the coupling's operator by our own code. Each isotope below has VASP's error in a for the worst test with s-like spin, and for the worst with pure p or d spin, whose a comes from polarisation alone, where there was such a test. Those errors are percentages of the all-electron HSE06 value, and a positive one lies on the side away from zero. With p or d spin, much of r²SCAN's and PBEsol's difference from HSE06 in a is this error in the core's treatment, so b and the atoms' spins compare the functionals more fairly. The field gradients weren't tested in that way. Quadrupole couplings of B, Zn, Ga, Ge and In may be somewhat off. Searching 61 defects again, with three times the random moves, found a lower state at 7 of their 183 stable charges (4%).", "definitions": "Couplings are for H = S·A·I, with the state's whole spin S, and include the sign of the isotope's magnetic moment. The isotropic part a is the contact term. The axial part b is half of the dipolar principal value of largest size, so an axial tensor has a + 2b along its axis and a − b across it. At g = 2, 28.0 MHz splits a line by 1 mT. Vzz is the electric field gradient's principal value of largest size, and η is |Vxx − Vyy|/|Vzz|. In the methods other than HSE06, b and Vzz are from the principal values whose axes lie nearest to HSE06's. An atom's spin is the net spin, in electrons, of all the space that is nearer to it than to any other atom, so a vacancy's is shared among its neighbours. The parts by angular momentum are those within its PAW sphere, which misses much of a diffuse orbital and can take in some of a neighbour's. Places are in Å from the defect's middle. They and the axes are in the Cartesian frame of the primitive cell below. A small v is a vacancy.", "notes": ["In the search this charge was never the lowest, at any Fermi level in the gap, so it would be seen only out of equilibrium, as after light or irradiation."], "structure_in_HSE06": {"in_words": "One H lies between the sites, with 1 O at 0.97 Å. One O lies between the sites, with 1 H at 0.97 Å, 5 O at 2.02 to 2.62 Å and 3 Hf at 2.26 to 2.38 Å. Those two atoms are 0.97 Å apart.", "atoms_as_element_x_y_z_spin": ["H -0.20 0.34 -0.28 0.00", "O 0.20 -0.34 0.28 0.24", "O -1.12 1.26 -1.57 0.00", "O 0.92 -1.34 -1.33 0.68", "O -1.66 1.25 1.00 0.01", "O 1.28 1.86 0.00 0.00", "Hf -0.54 -2.44 -0.12 -0.01", "Hf -0.91 -0.27 2.35 0.01", "O 0.07 -2.03 1.92 0.00", "Hf 2.34 0.18 -0.64 -0.01", "Hf -0.52 2.84 -0.20 0.00", "Hf -2.78 0.18 -0.63 0.00", "O -2.17 -1.32 0.78 0.00", "O -1.62 -1.33 -1.83 0.00", "Hf -0.13 -0.26 -2.92 -0.01", "O 0.78 0.84 2.67 0.00", "O 1.57 0.83 -2.50 0.00", "O 2.98 -1.30 0.76 0.00"]}, "spin_on_all_atoms_by_element": {"HSE06": {"H": 0.0, "Hf": -0.02, "O": 1.02}, "DD-PBE0": {"H": 0.0, "Hf": -0.02, "O": 1.02}, "r²SCAN": {"H": 0.0, "Hf": -0.02, "O": 1.01}, "PBEsol": {"H": 0.01, "Hf": -0.01, "O": 1.0}}, "isotopes": {"¹⁷O": {"I": "5/2", "γ/2π_MHz/T": -5.774, "Q_barn": -0.0256, "natural_abundance_percent": 0.038, "tests_on_radicals": {"with s-like spin": {"all_electron_a_in_HSE06_MHz": -275, "VASP's_error_percent": {"HSE06": 3, "r²SCAN": 15, "PBEsol": 6}}, "with pure p spin": {"all_electron_a_in_HSE06_MHz": -58.8, "VASP's_error_percent": {"HSE06": 5, "r²SCAN": 69, "PBEsol": 19}}, "VASP's_error_in_b_in_HSE06_percent": 2}}, "¹H": {"I": "1/2", "γ/2π_MHz/T": 42.577, "natural_abundance_percent": 99.9885, "tests_on_radicals": {"with s-like spin": {"all_electron_a_in_HSE06_MHz": 1440, "VASP's_error_percent": {"HSE06": 0, "r²SCAN": 1, "PBEsol": 0}}}}, "¹⁷⁷Hf": {"I": "7/2", "γ/2π_MHz/T": 1.728, "Q_barn": 3.37, "natural_abundance_percent": 18.6, "tests_on_radicals": {"with pure d spin": "none", "with s-like spin": {"all_electron_a_in_HSE06_MHz": 511, "VASP's_error_percent": {"HSE06": 10, "r²SCAN": 10, "PBEsol": 12}}, "VASP's_error_in_b_in_HSE06_percent": -7}}}, "about_the_shells": "No symmetry was imposed on the runs. The approximate point group has those of the crystal's operations that keep the nearby atoms within 0.07 Å (0.2 Å in a flexible network, if its bonds match), and the main spins and their couplings within 15%, in HSE06 or on a mesh if one was run. Spins and tensors are averaged over it, since the supercell and its k-point often have less symmetry than the defect. Where they split like nuclei by more than that, the group found is too low. A shell is the nuclei of one element that lie about as far from the defect's middle and whose principal values match within about 5% of the largest, by symmetry or by chance. Its values are their mean, and its place, neighbours and axis are those of one of them. Only the defect's own atoms, those with the most spin and the most strongly coupled are given, and none that lies nearly as close to the defect's image in the next cell. The values are for one frozen structure, whose spin can be gathered on fewer atoms than ESR finds. A real centre that hops or tunnels between like distortions shows their average, and one on another of the host's sites may differ.", "approximate_point_group": "C1", "shells": [{"nucleus": "¹⁷O", "count": 1, "role": "the defect's own", "place_Å": "0.20 -0.34 0.28", "from_the_nearest_atom_with_the_most_spin_Å": 2.02, "neighbours": "1 H at 0.97 Å and 3 Hf at 2.26 to 2.38 Å", "spin_on_each_atom": {"HSE06": 0.244, "DD-PBE0": 0.246, "r²SCAN": 0.249, "PBEsol": 0.26}, "spin_in_its_sphere_in_HSE06": {"s": 0.011, "p": 0.219}, "isotropic_a_MHz": {"HSE06": -77.5, "DD-PBE0": -75.0, "r²SCAN": -82.7, "PBEsol": -57.9}, "core's_part_of_a_in_HSE06_MHz": 36.9, "axial_b_MHz": {"HSE06": -44.1, "DD-PBE0": -44.4, "r²SCAN": -44.9, "PBEsol": -44.9}, "principal_values_in_HSE06_MHz": [-166, -34.1, -32.8], "axis_of_b_in_HSE06": "-0.35 0.55 0.76", "quadrupole_coupling_eQVzz/h_MHz": {"HSE06": 4.52, "DD-PBE0": 4.53, "r²SCAN": 4.56, "PBEsol": 4.33}, "η_in_HSE06": 0.78}, {"nucleus": "¹H", "count": 1, "role": "the defect's own", "place_Å": "-0.20 0.34 -0.28", "from_the_nearest_atom_with_the_most_spin_Å": 2.28, "neighbours": "1 O at 0.97 Å and 1 Hf at 2.52 Å", "spin_on_each_atom": {"HSE06": 0.002, "DD-PBE0": 0.002, "r²SCAN": 0.003, "PBEsol": 0.006}, "spin_in_its_sphere_in_HSE06": {"s": -0.004, "p": 0.002}, "isotropic_a_MHz": {"HSE06": -18.4, "DD-PBE0": -18.0, "r²SCAN": -19.2, "PBEsol": -16.4}, "axial_b_MHz": {"HSE06": 13.9, "DD-PBE0": 13.9, "r²SCAN": 14.0, "PBEsol": 13.8}, "principal_values_in_HSE06_MHz": [-42.2, -22.5, 9.49], "axis_of_b_in_HSE06": "-0.48 0.80 -0.36"}, {"nucleus": "¹⁷O", "count": 1, "role": "the one with the most spin in HSE06", "place_Å": "0.92 -1.34 -1.33", "neighbours": "1 O at 2.02 Å, 3 Hf at 2.18 to 2.19 Å and 1 H at 2.28 Å", "spin_on_each_atom": {"HSE06": 0.678, "DD-PBE0": 0.669, "r²SCAN": 0.641, "PBEsol": 0.576}, "spin_in_its_sphere_in_HSE06": {"s": 0.011, "p": 0.587}, "isotropic_a_MHz": {"HSE06": -47.8, "DD-PBE0": -44.4, "r²SCAN": -86.8, "PBEsol": -28.2}, "core's_part_of_a_in_HSE06_MHz": 96.6, "axial_b_MHz": {"HSE06": -112, "DD-PBE0": -110, "r²SCAN": -107, "PBEsol": -93.6}, "principal_values_in_HSE06_MHz": [-271, 64.0, 63.6], "axis_of_b_in_HSE06": "-0.39 0.49 0.78", "quadrupole_coupling_eQVzz/h_MHz": {"HSE06": -10.1, "DD-PBE0": -9.98, "r²SCAN": -9.34, "PBEsol": -7.84}, "η_in_HSE06": 0.19}, {"nucleus": "¹⁷O", "count": 1, "place_Å": "1.11 -1.70 -3.64", "from_the_nearest_atom_with_the_most_spin_Å": 2.35, "neighbours": "3 Hf at 2.03 to 2.11 Å", "spin_on_each_atom": {"HSE06": 0.073, "DD-PBE0": 0.075, "r²SCAN": 0.086, "PBEsol": 0.1}, "spin_in_its_sphere_in_HSE06": {"s": 0.004, "p": 0.065}, "isotropic_a_MHz": {"HSE06": -25.6, "DD-PBE0": -25.0, "r²SCAN": -29.3, "PBEsol": -21.1}, "core's_part_of_a_in_HSE06_MHz": 10.7, "axial_b_MHz": {"HSE06": -12.9, "DD-PBE0": -13.2, "r²SCAN": -14.9, "PBEsol": -16.4}, "principal_values_in_HSE06_MHz": [-51.4, -12.8, -12.4], "axis_of_b_in_HSE06": "-0.11 -0.06 0.99", "quadrupole_coupling_eQVzz/h_MHz": {"HSE06": 1.06, "DD-PBE0": 1.03, "r²SCAN": 0.97, "PBEsol": 1.05}, "η_in_HSE06": 0.34}, {"nucleus": "¹⁷⁷Hf", "count": 1, "place_Å": "-0.54 -2.44 -0.12", "from_the_nearest_atom_with_the_most_spin_Å": 2.18, "neighbours": "8 O at 2.04 to 2.30 Å", "spin_on_each_atom": {"HSE06": -0.008, "DD-PBE0": -0.008, "r²SCAN": -0.007, "PBEsol": -0.004}, "spin_in_its_sphere_in_HSE06": {"s": -0.001, "p": -0.001, "d": -0.007}, "isotropic_a_MHz": {"HSE06": -24.2, "DD-PBE0": -23.4, "r²SCAN": -22.1, "PBEsol": -18.2}, "axial_b_MHz": {"HSE06": -0.92, "DD-PBE0": -0.9, "r²SCAN": -0.86, "PBEsol": -0.74}, "principal_values_in_HSE06_MHz": [-26.0, -23.6, -22.9], "axis_of_b_in_HSE06": "0.43 0.90 0.05"}, {"nucleus": "¹⁷⁷Hf", "count": 1, "place_Å": "2.34 0.18 -0.64", "from_the_nearest_atom_with_the_most_spin_Å": 2.19, "neighbours": "8 O at 2.09 to 2.38 Å", "spin_on_each_atom": {"HSE06": -0.009, "DD-PBE0": -0.008, "r²SCAN": -0.008, "PBEsol": -0.006}, "spin_in_its_sphere_in_HSE06": {"p": -0.001, "d": -0.008}, "isotropic_a_MHz": {"HSE06": -15.5, "DD-PBE0": -14.9, "r²SCAN": -14.3, "PBEsol": -12.0}, "axial_b_MHz": {"HSE06": -0.62, "DD-PBE0": -0.6, "r²SCAN": -0.59, "PBEsol": -0.51}, "principal_values_in_HSE06_MHz": [-16.7, -15.0, -14.7], "axis_of_b_in_HSE06": "0.89 0.32 -0.33"}, {"nucleus": "¹⁷⁷Hf", "count": 1, "place_Å": "-0.13 -0.26 -2.92", "from_the_nearest_atom_with_the_most_spin_Å": 2.19, "neighbours": "7 O at 2.03 to 2.26 Å", "spin_on_each_atom": {"HSE06": -0.01, "DD-PBE0": -0.01, "r²SCAN": -0.01, "PBEsol": -0.009}, "spin_in_its_sphere_in_HSE06": {"p": -0.001, "d": -0.01}, "isotropic_a_MHz": {"HSE06": -13.5, "DD-PBE0": -13.1, "r²SCAN": -13.6, "PBEsol": -11.9}, "axial_b_MHz": {"HSE06": -0.67, "DD-PBE0": -0.65, "r²SCAN": -0.66, "PBEsol": -0.53}, "principal_values_in_HSE06_MHz": [-14.8, -13.1, -12.5], "axis_of_b_in_HSE06": "0.36 -0.52 0.77"}, {"nucleus": "¹⁷⁷Hf", "count": 1, "place_Å": "0.33 -2.41 -5.47", "from_the_nearest_atom_with_the_most_spin_Å": 4.32, "neighbours": "7 O at 2.04 to 2.24 Å", "spin_on_each_atom": {"HSE06": 0.003, "DD-PBE0": 0.003, "r²SCAN": 0.003, "PBEsol": 0.004}, "spin_in_its_sphere_in_HSE06": {"p": 0.001, "d": 0.002}, "isotropic_a_MHz": {"HSE06": 6.63, "DD-PBE0": 6.88, "r²SCAN": 7.64, "PBEsol": 8.14}, "axial_b_MHz": {"HSE06": 1.11, "DD-PBE0": 1.14, "r²SCAN": 1.26, "PBEsol": 1.54}, "principal_values_in_HSE06_MHz": [8.84, 5.54, 5.51], "axis_of_b_in_HSE06": "0.43 0.42 0.80"}], "agreement_between_methods": {"about": "Each is against HSE06. The overlap is 1 − Σ|s − s′|/Σ(|s| + |s′|) over all atoms, and is 1 where their spins are the same. The counts and the mean are over the shells above that have a principal value of 5 MHz or more in HSE06, and the mean is of the changes' sizes, in the principal value whose axis lies nearest to that of HSE06's largest. DD-PBE0 has nearly HSE06's share of exact exchange in this host, so their agreement is little test.", "DD-PBE0": {"overlap_of_the_atoms'_spins": 0.99, "shells_with_the_same_sign_of_a": "8 of 8", "same_strongest_shell": true, "mean_change_in_the_largest_principal_value_percent": 2}, "r²SCAN": {"overlap_of_the_atoms'_spins": 0.97, "shells_with_the_same_sign_of_a": "8 of 8", "same_strongest_shell": true, "mean_change_in_the_largest_principal_value_percent": 8}, "PBEsol": {"overlap_of_the_atoms'_spins": 0.91, "shells_with_the_same_sign_of_a": "8 of 8", "same_strongest_shell": true, "mean_change_in_the_largest_principal_value_percent": 16}}, "host_crystal": {"space_group": "P2_1/c", "primitive_cell_Å": ["5.1136 0.0000 -0.0068", "0.0000 5.1816 0.0000", "-0.8647 0.0000 5.2237"], "supercell_matrix": [[-1, 2, -1], [1, 2, 1], [2, -1, -1]], "nearest_image_Å": 12.4}, "run_times": ["a rough start in PBEsol or PBEsol+U, an HSE06 relaxation, and the couplings in HSE06 and then in the three other methods, in VASP (146 atoms): 6,907 s on 16 vCPUs (AMD EPYC)."]}